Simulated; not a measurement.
{"material": "amorphous Si₇₀P₃₀ oxide", "nominal_atomic_percent": {"O": 68.25, "P": 9.52, "Si": 22.22}, "how_its_cells_were_made": "The learned potential PET-MAD-S 1.6 cooled 6 melts of about 104 atoms (starting temperature 3900 to 4500 K) at 85 to 99 K/ps, with its pressure corrected to DFT's, to 45% of their starting temperature, and then to 300 K in a few ps. VASP, in r²SCAN+rVV10 without spin, then relaxed each glass's atoms and volume at 0 K. Springs kept the hot anions from pairing. So fast a quench leaves more disorder than a real glass has, and the composition may really crystallise or unmix.", "cell": "Number 3 of 6. One cell's values scatter about the glass's.", "atoms_in_the_cell": {"O": 71, "P": 10, "Si": 23}, "structure": {"method": "A learned potential's quench, last relaxed in r²SCAN+rVV10 by our DFT code.", "cubic_cell_side_angstrom": 11.172, "positions_angstrom": {"O": [[0.02, 9.67, 9.06], [4.39, 2.3, 2.3], [1.9, 9.05, 2.97], [6.81, 1.11, 9.66], [7.26, 10.58, 0.56], [4.3, 5.2, 9.1], [3.38, 3.8, 7.03], [2.12, 9.8, 0.51], [6.81, 9.94, 3.2], [4.09, 6.52, 4.27], [2.86, 5.8, 2.33], [10.8, 0.0, 4.12], [3.43, 7.65, 8.78], [4.28, 10.1, 10.11], [1.85, 1.91, 6.05], [9.14, 4.08, 7.32], [1.54, 8.49, 7.32], [5.96, 1.08, 3.62], [1.45, 6.71, 4.57], [11.07, 2.06, 10.78], [2.39, 10.66, 8.45], [8.91, 10.99, 2.35], [2.54, 1.74, 0.77], [4.63, 0.81, 8.25], [4.65, 9.55, 7.48], [9.85, 6.41, 1.19], [7.59, 6.69, 7.36], [10.4, 2.16, 5.94], [7.82, 4.85, 2.63], [5.71, 3.17, 8.19], [8.93, 10.75, 9.78], [5.86, 7.88, 5.85], [0.39, 8.15, 1.16], [0.89, 5.16, 0.71], [5.36, 10.41, 5.09], [9.6, 6.15, 8.66], [9.23, 8.69, 2.02], [0.32, 1.72, 8.22], [11.15, 4.72, 5.76], [9.65, 8.34, 10.76], [6.63, 3.32, 4.32], [10.52, 1.62, 2.16], [3.4, 8.73, 5.3], [8.42, 4.15, 9.74], [8.9, 3.94, 4.72], [9.87, 3.84, 1.14], [1.28, 6.29, 8.62], [2.89, 6.58, 6.64], [4.2, 2.47, 4.97], [2.08, 2.99, 9.68], [9.87, 7.25, 6.34], [3.37, 4.18, 0.45], [7.02, 8.27, 1.33], [5.27, 6.43, 2.03], [4.4, 8.69, 1.18], [7.18, 5.75, 4.88], [8.9, 8.5, 8.34], [5.46, 5.37, 6.75], [10.9, 4.11, 9.1], [4.78, 4.38, 3.29], [4.21, 0.06, 1.34], [0.1, 10.52, 1.67], [2.94, 6.61, 11.0], [0.03, 5.05, 3.16], [7.74, 0.12, 5.21], [5.45, 7.09, 10.6], [4.59, 2.28, 10.38], [2.19, 4.15, 4.63], [2.47, 0.77, 3.1], [8.6, 1.66, 0.28], [0.44, 10.89, 6.7]], "P": [[9.07, 7.16, 7.54], [9.43, 4.56, 8.78], [1.22, 9.44, 1.75], [2.18, 7.19, 7.9], [6.6, 11.04, 4.34], [7.61, 4.48, 4.02], [4.28, 5.72, 2.97], [10.34, 0.18, 2.76], [10.03, 7.92, 1.01], [3.35, 1.19, 2.02]], "Si": [[4.09, 6.6, 9.86], [5.61, 7.65, 0.97], [4.85, 9.14, 5.93], [9.98, 2.29, 0.77], [4.71, 4.37, 7.76], [3.77, 9.96, 0.46], [2.86, 7.23, 5.12], [0.91, 5.16, 4.52], [7.87, 0.45, 10.67], [1.06, 9.97, 7.86], [0.45, 1.34, 6.63], [10.73, 5.08, 1.63], [2.45, 5.43, 0.78], [2.89, 3.07, 5.66], [6.5, 6.43, 6.17], [9.67, 9.38, 9.47], [5.23, 2.61, 3.73], [5.5, 1.86, 9.12], [9.92, 3.69, 5.93], [3.99, 10.54, 8.56], [3.16, 2.79, 10.85], [7.77, 9.72, 1.88], [0.51, 2.71, 9.44]]}}, "density": {"method": "The volume that VASP's r²SCAN+rVV10 gave after the learned potential's quench.", "known_error": "It was 4% from the measured density (root mean square) in 45 oxide glasses and dense films.", "g_per_cm3": 2.49}, "thermal_conductivity": {"method": "Calculated by the harmonic theory of Allen and Feldman, in r²SCAN+rVV10 without spin, by our plane-wave PAW DFT code. That relaxed the cell's atoms again at its volume, to 0.003 eV/Å, and found its force constants by perturbation theory, at 500 eV and Γ. They were interpolated to 4×4×4 wavevectors, with the long-ranged forces of the Born charges. A mode's diffusivity sums its couplings to the others by the heat flux, and we gave that sum's delta function a Gaussian's standard deviation of 1.5 meV, which is four spacings of the lower half of the modes. The modes have Bose–Einstein statistics, and the structure is frozen at every temperature. Anharmonicity, the long free paths of sound waves, any electrons' heat and a film's interfaces are left out.", "known_error": "It usually reads low, and it failed its check on films. For about 55 bulk oxide glasses at room temperature, it gave a median 0.8 of the measured value, and 0.65 to 1.1 for eight in ten. About a quarter of those were measured as diffusivities, which we multiplied by our own heat capacities. For 19 oxide and nitride films the median was 0.8 too, but that range was 0.5 to 1.6, and it predicted the changes between one laboratory's films no better than assuming none. In–Zn and In–Ga–Zn oxides read 0.45 to 0.75, and no oxide of Hf or Zr could be checked. Other temperatures are nearly unchecked, and the cold values can be much lower still, as Si₃N₄'s was at 100 K.", "at_300_k_w_per_m_k": 0.924, "along_x_y_and_z_at_300_k_w_per_m_k": [0.896, 1.05, 0.828], "by_temperature_w_per_m_k": {"100 K": 0.437, "150 K": 0.622, "200 K": 0.755, "250 K": 0.852, "300 K": 0.924, "400 K": 1.02, "500 K": 1.08, "600 K": 1.12}}, "dielectric_response": {"method": "Perturbation theory in r²SCAN+rVV10 by our DFT code, on a shifted 2×2×2 mesh, with the ions' part from the harmonic modes at Γ. One soft mode can dominate that part in a cell.", "known_error": "These weren't themselves checked against measurements. In 356 oxide cells both constants were a median 2% above those of a method in VASP, whose static constant erred by about 25% against measured oxides. That one was 1.6 to 1.8 times too high for five of nine films with much La or Zr, and only 0.4 to 0.6 of the four highest measured constants, those of Nb₂O₅, SrTa₂O₆, LaLuO₃ and a bismuth borate.", "electronic_dielectric_constant": 2.31, "static_dielectric_constant": 4.62, "mean_born_charges_e": {"O": -1.59, "P": 3.46, "Si": 3.41}}, "run_times": ["r²SCAN+rVV10 relaxation, perturbation theory with a field and Allen–Feldman sums in our DFT code (104 atoms): 425 s on 16 vCPUs (AMD EPYC)."]}